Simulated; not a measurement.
{"formula": "Zr3Fe8Ga", "space_group": "P3m1", "property": "plasma frequency and Fermi velocity", "method": {"name": "r²SCAN", "program": "The DFT code and BoltzTraP2 26.3.1", "known_error": "In our tests on 28 metals, its plasma frequencies missed the measured ones by 13% in the median and were mostly too high, most of all in the magnets Fe and FeSn, at 1.7 and 2.6 times the measured."}, "notes": ["BoltzTraP2 interpolated the bands from 348 irreducible k-points. The sums over the Fermi surface are at 300 K, without spin–orbit coupling. The plasma frequency is Drude's, unscreened. All electrons are taken to have one mean free path λ, which isn't calculated. Correlations that make electrons heavier are left out.", "These are the figures of the magnetic order that is given, and can change much with that order.", "The remaining notes are on the crystal's structure and ground state.", "r²SCAN puts the magnetic metals Cr, Fe and Co too low in energy beside many of their compounds, so one that has been made can seem unstable, most of all where that element is among its competing phases.", "r²SCAN can give a metal moments that are too large, or that the real one lacks, and can choose the wrong order."], "caution": "The crystal's structure or ground state is in some doubt; see the notes after the results.", "values": {"plasma_frequency_eV": 2.18, "rms_fermi_velocity_1e5_m_per_s": 2.22, "resistivity_times_mean_free_path_1e-16_ohm_m2": 27.6, "lowest_plasma_frequency_eV": 2.12, "highest_plasma_frequency_eV": 2.21, "resistivity_times_mean_free_path_along_best_axis_1e-16_ohm_m2": 27.0, "resistivity_times_mean_free_path_along_worst_axis_1e-16_ohm_m2": 29.0, "spin_polarisation_of_current_percent": 46}, "structure": {"cell": {"a": 4.965, "c": 8.082}, "sites": [["Zr", "1a", 0, 0, 0], ["Zr", "1a", 0, 0, 0.385], ["Zr", "1b", "1/3", "2/3", 0.5224], ["Fe", "1c", "2/3", "1/3", 0.4451], ["Fe", "1c", "2/3", "1/3", 0.945], ["Fe", "3d", 0.4984, 0.5016, 0.1949], ["Fe", "3d", 0.833, 0.167, 0.6975], ["Ga", "1b", "1/3", "2/3", 0.8925]], "relaxed_in": "r²SCAN", "starting_structure": "a calculated one, made by putting other elements into a structure from the Materials Project or the Crystallography Open Database and relaxing it with the learned potential PET-OMat"}, "ground_state": {"method": "r²SCAN", "program": "dft", "energy_above_hull_meV_per_atom": 75, "magnetic_order": "ferrimagnetic"}, "notes_on_the_results": {"notes": ["The plasma frequency is 2.21 eV in the ab plane and 2.12 along c, with a root mean square of 2.18.", "The resistivity times λ is 27.0 × 10⁻¹⁶ Ω m² in the ab plane and 29.0 along c, with a harmonic mean of 27.6.", "The mean plasma frequency is 1.87 eV for the majority spin and 1.13 eV for the minority spin, which add in squares. In these sums the two spins have 0.19 and 0.34 states per eV and atom, with root-mean-square velocities of 3.19 and 1.43 × 10⁵ m/s. With one relaxation time, the current's spin polarisation is 46%, in favour of the majority spin.", "The remaining notes are on the crystal's structure and ground state.", "Another structure of this formula, one built by analogy with a form of Zr₃Fe₈Al, in space group R3m, lies 18 meV per atom below the crystal."]}, "run_times": {"this_property": ["r²SCAN single point with band energies, 5 runs (12 atoms, 600 k-points, spin-polarised): from 17 s (bands at 54 k-points) to 2.5 min (bands at 320 k-points) on 16 vCPUs, summing to 7.8 min.", "BoltzTraP2, band interpolation and Boltzmann transport, 3 runs (12 atoms): from 5 s (17 bands, 54 irreducible k-points) to 6 s (18 bands, 348 irreducible k-points) on 4 vCPUs (AMD EPYC), summing to 17 s.", "Together these used 2.1 vCPU-hours."]}}